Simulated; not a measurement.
{"formula": "Cs2Gd4Cu4S9", "space_group": "C2/m", "property": "relaxed structure and formation energy", "method": {"name": "r²SCAN", "program": "dft", "known_error": "On compounds other than oxides and halides in our tests, it missed measured formation enthalpies by 0.06 eV per atom and volumes by 1.6% on average. Its competing phases and elements may have used any of our builds. Put on one zero, their energies agreed within 0.13 meV per atom in nine of ten, but about one magnetic run in fifty ended in another state."}, "notes": ["The hull is built from a list of measured and predicted phases of these elements, in the same method. Most of those were relaxed by a learned potential and then loosely by DFT, which in a few left the potential's cell as it was.", "In our tests the cohesive energies of 22 transition metals missed by 0.4 eV per atom on average, and a compound carries its elements' errors in proportion.", "A label such as Gd1 counts that element's sites, in the structure's order.", "Our list of phases has no other structure of this formula, so none was compared.", "r²SCAN can choose the wrong magnetic order, or give one to a crystal that really has none."], "values": {"formation_energy_eV_per_atom": -1.614, "energy_above_hull_meV_per_atom": 6, "cohesive_energy_eV_per_atom": 4.75, "band_gap_eV": 1.0, "gap_is_direct": false, "least_direct_gap_eV": 1.03, "density_g_per_cm3": 5.45, "volume_Å3_per_atom": 23.05, "magnetic_order": "antiferromagnetic", "kind_of_order_is_decided_in_this_method": true, "net_moment_μB_per_formula_unit": 0.0, "dimensions_of_bonding": 3, "is_polar": false, "nearest_neighbours_Å": {"Cu–S": 2.27, "Gd–S": 2.73, "Cs–S": 3.35}, "neighbours": {"Cs": "8 S at 3.35 to 3.94 Å and 3 Cu (2 at 3.77 and 1 at 3.86 Å) [1 more S at 4.26 Å]", "Gd1": "6 S (3 at 2.73, 1 at 2.76 and 2 at 2.84 Å) and 3 Cu (1 at 3.31 and 2 at 3.33 Å) [GdS₆ octahedron, angles 86 to 94°]", "Gd2": "6 S at 2.74 to 2.87 Å and 2 Cu at 3.27 Å [GdS₆ octahedron, angles 82 to 97°]", "Cu1": "4 S (2 at 2.27, 1 at 2.33 and 1 at 2.91 Å) and 2 Gd at 3.27 Å [CuS₄ tetrahedron, uneven bonds, angles 100 to 124°]", "Cu2": "4 S (1 at 2.38, 2 at 2.39 and 1 at 2.42 Å), 1 Cu at 2.62 Å and 3 Gd (1 at 3.31 and 2 at 3.33 Å) [CuS₄ tetrahedron, angles 107 to 114°]", "S1": "4 Gd at 2.87 Å and 2 Cs at 3.94 Å", "S2": "2 Cu at 2.39 Å (114° apart), 3 Gd (1 at 2.73 and 2 at 2.84 Å) and 1 Cs at 3.35 Å", "S3": "1 Cu at 2.33 Å, 3 Gd (2 at 2.74 and 1 at 2.78 Å) and 2 Cs at 3.44 Å", "S4": "2 Cu at 2.27 Å (124° apart), 2 Gd at 2.75 and 2.76 Å and 2 Cs at 3.43 Å", "S5": "3 Cu (1 at 2.38, 1 at 2.42 and 1 at 2.91 Å, the nearest two 66° apart), 2 Gd at 2.73 Å and 2 Cs at 3.58 Å"}, "shortest_distances_of_other_pairs_Å": {"Cs–Cs": 4.0, "Gd–Gd": 4.0}, "lowest_mixture_of_other_formulas": [{"formula": "CsGd2CuS4", "space_group": "Cmcm", "share_of_atoms": 0.632, "formation_energy_eV_per_atom": -1.879, "structure_is_from": "OQMD"}, {"formula": "GdCuS2", "space_group": "P2_1/c", "share_of_atoms": 0.21, "formation_energy_eV_per_atom": -1.59, "structure_is_from": "the Materials Project"}, {"formula": "CsCu3S2", "space_group": "P-3m1", "share_of_atoms": 0.158, "formation_energy_eV_per_atom": -0.623, "structure_is_from": "the Materials Project"}], "energy_above_that_mixture_meV_per_atom": 6}, "structure": {"cell": {"a": 14.094, "b": 3.998, "c": 16.351, "beta": 108.05}, "sites": [["Cs", "4i", 0.0286, 0, 0.7676], ["Gd", "4i", 0.2293, 0, 0.6016], ["Gd", "4i", 0.3467, 0, 0.9466], ["Cu", "4i", 0.2397, 0, 0.218], ["Cu", "4i", 0.4304, 0, 0.5378], ["S", "2a", 0, 0, 0], ["S", "4i", 0.1415, 0, 0.4276], ["S", "4i", 0.2925, 0, 0.0965], ["S", "4i", 0.3334, 0, 0.7751], ["S", "4i", 0.3966, 0, 0.3832]], "relaxed_in": "r²SCAN", "before_relaxation": {"source": "a calculated one from the Open Quantum Materials Database", "space_group": "C2/m", "cell": {"a": 14.102, "b": 4.001, "c": 16.215, "beta": 108.7}, "sites": [["Cs", "4i", 0.0283, 0, 0.7706], ["Gd", "4i", 0.231, 0, 0.6026], ["Gd", "4i", 0.3469, 0, 0.9466], ["Cu", "4i", 0.2468, 0, 0.2274], ["Cu", "4i", 0.4301, 0, 0.5385], ["S", "2a", 0, 0, 0], ["S", "4i", 0.1401, 0, 0.4266], ["S", "4i", 0.2917, 0, 0.0977], ["S", "4i", 0.3365, 0, 0.7762], ["S", "4i", 0.3937, 0, 0.3792]]}}, "notes_on_the_results": {"notes": ["DFT reaches this structure both by itself and after a learned potential has taken the relaxation's first steps. No distortion of lower symmetry was looked for, except any that an order of spins or orbitals brings, so the crystal may be unstable against one.", "Through its 6 S, Gd1 shares edges with 4 Gd and 5 Cu, and corners with 1 Gd (Gd–S–Gd 153°) and 4 Cu. Through its 6 S, Gd2 shares edges with 5 Gd and 2 Cu, and corners with 3 Gd (Gd–S–Gd 153 to 180°) and 1 Cu. Through its 4 S, Cu1 shares edges with 4 Gd, and corners with 1 Gd and 4 Cu (Cu–S–Cu 124 to 149°). Through its 4 S, Cu2 shares edges with 3 Gd and 1 Cu, and corners with 4 Gd and 4 Cu (Cu–S–Cu 114 to 149°). That count leaves out Cs.", "The formation energy is relative to bcc Cs, ferromagnetic hcp Gd, fcc Cu and orthorhombic S₈.", "The band gap is indirect, from Γ to the zone-boundary point k = (1, 0, −0.5). The least direct gap lies at the zone-boundary point k = (1, 0, −0.5). Here k is in the reciprocal axes of the conventional cell.", "At its size, the gap in r²SCAN is typically 20 to 40% too narrow, by our tests, and can be under half the real one."]}, "run_times": {"relaxation_and_ground_state": ["The learned potential PET-OMat, first guess at the structure, which DFT may not use (19 atoms): 17 s on 4 vCPUs (Intel Xeon).", "r²SCAN single point, 5 runs (19 atoms, spin-polarised): from 28 s (36 k-points) to 5.8 min (120 k-points) on 4 vCPUs, summing to 10 min.", "r²SCAN single point, 31 runs (spin-polarised): from 9 s (19 atoms, 48 k-points, light settings) to 79 s (19 atoms, 120 k-points) on 16 vCPUs, summing to 19 min.", "r²SCAN relaxation, 2 runs (19 atoms, spin-polarised, 6 steps): 57 s (54 k-points) and 66 s (36 k-points) on 4 vCPUs (AMD EPYC 9R45).", "r²SCAN single point with band energies (19 atoms, 120 k-points, bands at 60 k-points, spin-polarised): 5 s on one H100 GPU.", "r²SCAN single point with band energies (19 atoms, 120 k-points, bands at 34 k-points, spin-polarised): 50 s on 16 vCPUs (AMD EPYC).", "Together these used 6.2 vCPU-hours and 5 s of an H100."]}}